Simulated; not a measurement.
{"formula": "Pd12GeBi3", "space_group": "P4/mmm", "property": "plasma frequency and Fermi velocity", "method": {"name": "r²SCAN", "program": "The DFT code and BoltzTraP2 26.3.1", "known_error": "In our tests on 28 metals, its plasma frequencies missed the measured ones by 13% in the median and were mostly too high, most of all in the magnets Fe and FeSn, at 1.7 and 2.6 times the measured."}, "notes": ["BoltzTraP2 interpolated the bands from 1309 irreducible k-points. The sums over the Fermi surface are at 300 K, without spin–orbit coupling. The plasma frequency is Drude's, unscreened. All electrons are taken to have one mean free path λ, which isn't calculated. Correlations that make electrons heavier are left out."], "structure": {"cell": {"a": 4.068, "c": 16.098}, "sites": [["Pd", "1a", 0, 0, 0], ["Pd", "1b", 0, 0, 0.5], ["Pd", "2g", 0, 0, 0.2423], ["Pd", "4i", 0, 0.5, 0.112], ["Pd", "4i", 0, 0.5, 0.3715], ["Ge", "1c", 0.5, 0.5, 0], ["Bi", "1d", 0.5, 0.5, 0.5], ["Bi", "2h", 0.5, 0.5, 0.242]], "relaxed_in": "r²SCAN", "starting_structure": "a calculated one from the Alexandria database"}, "values": {"plasma_frequency_eV": 3.55, "rms_fermi_velocity_1e5_m_per_s": 3.27, "resistivity_times_mean_free_path_1e-16_ohm_m2": 15.1, "lowest_plasma_frequency_eV": 3.15, "highest_plasma_frequency_eV": 3.73, "resistivity_times_mean_free_path_along_best_axis_1e-16_ohm_m2": 13.4, "resistivity_times_mean_free_path_along_worst_axis_1e-16_ohm_m2": 20.0}, "ground_state": {"method": "r²SCAN", "program": "dft", "energy_above_hull_meV_per_atom": 48, "magnetic_order": "none"}, "notes_on_the_results": {"notes": ["The plasma frequency is 3.73 eV in the ab plane and 3.15 along c, with a root mean square of 3.55. On their own k-mesh, these sums have 0.75 states per eV and atom at the Fermi level.", "The resistivity times λ is 13.4 × 10⁻¹⁶ Ω m² in the ab plane and 20.0 along c, with a harmonic mean of 15.1."]}, "run_times": {"this_property": ["r²SCAN single point with band energies, 11 runs (16 atoms, 196 k-points): from 12 s (bands at 40 k-points) to 96 s (bands at 320 k-points) on 16 vCPUs, summing to 8.4 min.", "BoltzTraP2, band interpolation and Boltzmann transport, 5 runs (16 atoms, 11 bands): from 3 s (40 irreducible k-points) to 15 s (1,309 irreducible k-points) on 4 vCPUs (AMD EPYC), summing to 34 s.", "Together these used 2.3 vCPU-hours."]}}